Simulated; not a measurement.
{"formula": "GeSi", "crystal": "ordered SiGe", "space_group": "F-43m", "property": "how much a point defect lowers the lattice thermal conductivity", "of": {"defect": "Cu on Ge's site", "site": "4a (0, 0, 0)", "charge": -1, "unpaired_electrons": 0, "guest's_distance_from_that_site_in_r²SCAN_Å": 0.0, "masses_amu": {"Cu": 63.5, "Ge": 72.6}, "1e20_per_cm3_as_percent_of_the_atoms": 0.21}, "series": ["Defects on Ge's site in ordered SiGe, at a charge of −1, as scatterers of heat", "Cu on Ge's site in ordered SiGe, at each charge, as a scatterer of heat", "Cu on Ge's site in different crystals, at a charge of −1, as a scatterer of heat"], "method": {"programs": "VASP 6.6.1 for the forces, phono3py 4.13 for three-phonon scattering and the Boltzmann equation, FourPhonon 1.3 for four-phonon scattering, and our own scripts for the sum over the three lowest branches, isotope scattering (by Tamura's formula), relaxations, force constants and T-matrix", "steps": ["The defect's spin and starting structure were taken from a separate search of ours in VASP, among several structures.", "It was relaxed in r²SCAN in supercells of 64 and 216 sites, and from r²SCAN's structure in HSE06 and in PBEsol in 64, each at that method's own lattice constants, in a uniform background charge. Since one k-point can distort a defect in the small supercell, r²SCAN relaxed it there with 4 symmetric ones, and the force that one alone then leaves was taken out of the other two methods' relaxations. Its distances and stretching constants are given for the large supercell in r²SCAN, and for the small one in the other two.", "In each of those, force constants were calculated for the guest and its first neighbours, and for any far-moved or spin-bearing atoms and their neighbours, by moves of ±0.02 Å, with symmetry used for equivalent atoms. In r²SCAN's small supercell that was done for the nearest 17 atoms, out to about the second neighbours, and every method takes the outer ones' part from there. HSE06 and PBEsol take the change from the small supercell to the large one from r²SCAN. Further out, to about 11 Å, the change in the force constants comes from the defect's strain and the pure crystal's third-order constants.", "Each phonon's rate of scattering is the T-matrix's, which holds to all orders for one defect in an endless crystal (after Mingo and others, 2010). It's averaged over the defect's orientations, multiplied by the concentration, and added to the phonon's other rates. A rate that is given for a frequency is a weighted mean over the phonons within about 12% of it, each scaled to it as the fourth power (or within about 20% and as the square, for the pure crystal's). So near a sharp resonance it can be far from the rate at that very frequency. Mass and bonds interfere, so their separate parts don't add up to the whole. A resonance here is a frequency at which one scattering channel's phase shift rises through an odd multiple of π/2, where that channel scatters as strongly as it can. It may be sharp or very broad, and is counted only if the shift goes on by at least 0.1π before it falls back. The shifts are found with the crystal's spectrum smoothed over about 0.2% of its highest frequency, so a resonance that needs a sharper feature of that spectrum, such as a flat band's edge, isn't counted. In 200 tests on coarser grids of frequencies and wavevectors, 96% gave the same result within 3%. In the others the lowest resonance moved by up to 60%, or was found on only one grid.", "The pure crystal was relaxed in each method, at 0 K and with no thermal expansion. HSE06's was relaxed in r²SCAN with the hybrid's change in the forces and stress added, as found in a supercell of 64 atoms.", "Its harmonic force constants come from moving each atom by ±0.02 Å, in r²SCAN in a supercell of 216 atoms. HSE06's and PBEsol's are those, plus the method's own difference from r²SCAN in 64 atoms. Each supercell has one k-point, away from Γ, and a cutoff of 420 eV. The host's Ge has its d shell in the PAW core. The dipoles' long-range part has VASP's Born charges in PBEsol, and the electronic permittivity in r²SCAN from our DFT code.", "Its third- and fourth-order constants were fitted to the forces in small, randomly shaken supercells, in r²SCAN and in PBEsol. HSE06 has no fit of its own. It takes r²SCAN's, with the third order multiplied by 1.01, the ratio of the two methods' cubic forces in one shaken supercell.", "The conductivity is the lattice's alone, with three-phonon, four-phonon and natural isotope scattering, and is a mean over directions unless one is named. Relaxation times were summed over a mesh of 29,791 wavevectors, except in the three lowest branches, which our own script summed over 6,000 distinct ones that crowd towards Γ. There the three- and four-phonon rates are interpolated, with the three-phonon ones near Γ calculated on meshes two and four times as fine. For longer waves than were calculated, both are taken to fall as the square of the frequency. What the full solution of the Boltzmann equation adds to the relaxation times' result was taken from a mesh of 9,261 wavevectors, and the tunnelling between branches was added."], "known_error": "This method missed our pass mark against measurements at 300 K. For 11 impurities that give few free carriers, r²SCAN's added thermal resistivity is typically off by a factor of 1.6, either way, where the mark was 1.5. The worst three are off by 2.5 to 3, and the conductivity itself typically by 22%. Of 21 pairs of their samples that differ clearly, 15 are in the right order. A twelfth impurity gave no result. It's much worse for dopants that give free carriers. For five in Si, 3C-SiC and GaN, the measured added resistivity is typically four times r²SCAN's, and can be far more, probably because the carriers' own scattering is left out. So these values aren't those of a crystal with that many free carriers. The change in the force constants is cut off beyond the nearest atoms, in every method alike. Against r²SCAN's own forces for a frozen sound wave, on ten dopants, that put the bonds' part of the scattering off by about 10% in the middle of the acoustic band, and by a typical factor of 1.5 (2.7 at worst) at the lowest frequencies tested, either way. Against published calculations of 12 defects, r²SCAN's added resistivity is within 40% for nine. For three shallow dopants it's about two to four times smaller than theirs, which we haven't explained."}, "results": {"r²SCAN": {"mean_conductivity_at_300_K_without_free_carriers_W_per_m_K": {"pure": 128, "1e17 per cm³": 126, "1e18 per cm³": 114, "1e19 per cm³": 79.8, "1e20 per cm³": 36.7, "1e21 per cm³": 12.3}, "defects_per_cm3_that_lower_it_by": {"a tenth": 9.1e+17, "half": 2.3e+19}, "with_1e20_defects_per_cm3": {"fall_at_300_K_percent": 71, "added_thermal_resistivity_at_300_K_m_K_per_kW": 19, "conductivity_at_300_K_with_part_of_the_scattering_W_per_m_K": {"the change of mass alone": 125, "the change of the bonds alone": 36.0}, "other_conductivities_W_per_m_K": {"at 200 K": {"pure": 194, "with_defects": 49.4}, "at 400 K": {"pure": 95.0, "with_defects": 30.5}, "at 600 K": {"pure": 61.1, "with_defects": 23.4}, "with boundaries that limit free paths to 20 nm, at 300 K": {"pure": 10.5, "with_defects": 7.39}, "with boundaries that limit free paths to 100 nm, at 300 K": {"pure": 29.5, "with_defects": 14.0}, "with boundaries that limit free paths to 1000 nm, at 300 K": {"pure": 73.1, "with_defects": 21.3}}, "below_which_half_of_the_heat_is_carried_by_relaxation_times_at_300_K": {"frequency_THz": {"pure": 2.1}, "free_path_nm": {"pure": 780}}, "mean_scattering_rates_of_phonons_at_300_K_per_ns": {"0.5 THz": {"by_the_defects": 0.15, "by_their_mass_alone": 0.00015, "by_their_bonds_alone": 0.15, "in_the_pure_crystal": 0.74}, "1 THz": {"by_the_defects": 3.3, "by_their_mass_alone": 0.0026, "by_their_bonds_alone": 3.3, "in_the_pure_crystal": 1.9}, "1.5 THz": {"by_the_defects": 34, "by_their_mass_alone": 0.015, "by_their_bonds_alone": 35, "in_the_pure_crystal": 2.6}, "2 THz": {"by_the_defects": 190, "by_their_mass_alone": 0.063, "by_their_bonds_alone": 190, "in_the_pure_crystal": 4.0}, "3 THz": {"by_the_defects": 82, "by_their_mass_alone": 0.91, "by_their_bonds_alone": 86, "in_the_pure_crystal": 22}, "4 THz": {"by_the_defects": 61, "by_their_mass_alone": 1.8, "by_their_bonds_alone": 62, "in_the_pure_crystal": 33}}}, "lowest_resonance": "none up to 4.8 THz, below which over 90% of the pure crystal's heat is carried", "the_guest's_neighbours": [{"to": "4 Si", "distance_Å": 2.27, "stretching_constant_eV_per_Å2": 5.8}], "Ge's_neighbours_in_the_pure_crystal": [{"to": "4 Si", "distance_Å": 2.4, "stretching_constant_eV_per_Å2": 7.3}], "principal_stiffnesses_against_moving_that_atom_alone_eV_per_Å2": {"Cu": [7.2, 10.2, 10.2], "Ge in the pure crystal": [12.7, 12.7, 12.7]}}, "HSE06": {"mean_conductivity_at_300_K_without_free_carriers_W_per_m_K": {"pure": 133, "1e17 per cm³": 131, "1e18 per cm³": 118, "1e19 per cm³": 82.1, "1e20 per cm³": 37.6, "1e21 per cm³": 12.5}, "defects_per_cm3_that_lower_it_by": {"a tenth": 8.3e+17, "half": 2.2e+19}, "with_1e20_defects_per_cm3": {"fall_at_300_K_percent": 72, "added_thermal_resistivity_at_300_K_m_K_per_kW": 19, "conductivity_at_300_K_with_part_of_the_scattering_W_per_m_K": {"the change of mass alone": 130, "the change of the bonds alone": 37.0}, "other_conductivities_W_per_m_K": {"at 200 K": {"pure": 203, "with_defects": 50.7}, "at 400 K": {"pure": 99.5, "with_defects": 31.2}, "at 600 K": {"pure": 64.4, "with_defects": 24.1}, "with boundaries that limit free paths to 20 nm, at 300 K": {"pure": 10.7, "with_defects": 7.43}, "with boundaries that limit free paths to 100 nm, at 300 K": {"pure": 30.5, "with_defects": 14.0}, "with boundaries that limit free paths to 1000 nm, at 300 K": {"pure": 75.5, "with_defects": 21.1}}, "below_which_half_of_the_heat_is_carried_by_relaxation_times_at_300_K": {"frequency_THz": {"pure": 2.2}, "free_path_nm": {"pure": 810}}, "mean_scattering_rates_of_phonons_at_300_K_per_ns": {"0.5 THz": {"by_the_defects": 0.16, "by_their_mass_alone": 0.00015, "by_their_bonds_alone": 0.16, "in_the_pure_crystal": 0.68}, "1 THz": {"by_the_defects": 3.6, "by_their_mass_alone": 0.0025, "by_their_bonds_alone": 3.6, "in_the_pure_crystal": 1.9}, "1.5 THz": {"by_the_defects": 41, "by_their_mass_alone": 0.015, "by_their_bonds_alone": 42, "in_the_pure_crystal": 2.6}, "2 THz": {"by_the_defects": 210, "by_their_mass_alone": 0.061, "by_their_bonds_alone": 220, "in_the_pure_crystal": 3.8}, "3 THz": {"by_the_defects": 85, "by_their_mass_alone": 0.9, "by_their_bonds_alone": 85, "in_the_pure_crystal": 22}, "4 THz": {"by_the_defects": 66, "by_their_mass_alone": 1.8, "by_their_bonds_alone": 67, "in_the_pure_crystal": 30}}}, "lowest_resonance": {"frequency_THz": 2.8}, "the_guest's_neighbours": [{"to": "4 Si", "distance_Å": 2.29, "stretching_constant_eV_per_Å2": 5.3}], "Ge's_neighbours_in_the_pure_crystal": [{"to": "4 Si", "distance_Å": 2.4, "stretching_constant_eV_per_Å2": 7.7}], "principal_stiffnesses_against_moving_that_atom_alone_eV_per_Å2": {"Cu": [6.0, 9.8, 9.8], "Ge in the pure crystal": [13.1, 13.1, 13.1]}}, "PBEsol": {"no_result": "Relaxed in PBEsol with one k-point, it left r²SCAN's structure, so it was relaxed again with 4 symmetric ones. Relaxed in PBEsol, in the small supercell, its highest filled level lies only 0.04 eV below the lowest empty one of that spin. Its vibrations would then mix those levels, which force constants don't describe."}}, "agreement": "At 300 K, 1e20 of these defects per cm³ lower the mean conductivity by 71% in r²SCAN and 72% in HSE06. So the methods agree closely on the added resistivity, whose largest value is 1.02 times the smallest. Beside that of the Ge that it replaces, the guest's mean stiffness is 27% lower in r²SCAN and 35% lower in HSE06. In r²SCAN and HSE06 the change of the bonds alone scatters more than that of mass. The lowest resonance is at 2.8 THz in HSE06, but r²SCAN has none in the range that was searched.", "structure": {"host": {"cell_in_Å": {"r²SCAN": {"a": 5.553}, "HSE06": {"a": 5.546}, "PBEsol": {"a": 5.56}}, "sites_in_r²SCAN": [["Ge", "4a", 0.0, 0.0, 0.0], ["Si", "4c", 0.25, 0.25, 0.25]], "starting_structure": "a calculated one from the Materials Project"}, "the_guest's_place_in_r²SCAN_as_fractions_of_the_cell": [0.0, 0.0, 0.0], "nearby_atoms_in_r²SCAN_in_Å_from_the_guest_with_x_along_a_and_y_in_the_plane_of_a_and_b": [["Cu", 0.0, 0.0, 0.0], ["Si", 1.19, 1.37, 1.37], ["Si", -1.19, -1.37, 1.37], ["Si", -1.19, 1.37, -1.37], ["Si", 1.19, -1.37, -1.37], ["Ge", 2.7, 2.74, 0.03], ["Ge", -2.7, -2.74, 0.03], ["Ge", -2.7, 0.03, -2.74], ["Ge", 2.7, 0.03, 2.74], ["Ge", 2.7, -2.74, -0.03], ["Ge", 2.7, -0.03, -2.74], ["Ge", -2.7, 2.74, -0.03], ["Ge", -2.7, -0.03, 2.74], ["Ge", -0.01, 2.82, -2.82], ["Ge", -0.01, -2.82, 2.82], ["Ge", 0.01, -2.82, -2.82], ["Ge", 0.01, 2.82, 2.82]]}, "notes": {"on all the methods": ["These values are for this defect alone, spread at random, with no clusters or precipitates. The higher concentrations may be far more than the crystal can dissolve.", "A charged defect comes with free carriers or with other defects that balance its charge, and their own scattering is left out, as is any heat that carriers conduct. For a shallow dopant, the free carriers can scatter more than the dopant does.", "Spin–orbit coupling is left out.", "In r²SCAN, the added resistivity at 1e20 per cm³ changes by 1.7% without the finest mesh of wavevectors, by relaxation times, and by 3.6% if the second neighbours' own force constants come from the strain alone.", "The real material's atoms are disordered, which scatters phonons strongly. This ordered model conducts much better, so a defect lowers its conductivity by a larger share.", "The pure crystal's own force constants and scattering rates were calculated once beforehand, in 105 core-hours, which the runs below leave out.", "VASP prints its BRMIX warning once in a charged cell's first, rough run, since that starts from neutral atoms' density. That one is harmless."], "on r²SCAN": ["Its highest filled level lies only 0.24 eV below the lowest empty one of that spin. The force constants are sensitive to that gap, and phonons may also scatter by exciting the electrons, which is left out.", "Left free, it lost some of the symmetry of r²SCAN's structure in the small supercell, but gained only 27 meV by that. The single k-point lacks that symmetry too and is the likely cause, so it was relaxed again with the symmetry held, and that is the structure used."], "on HSE06": ["Force constants that should be equal differ from their mean by up to 1.02 eV/Å², or 7.7% of a host atom's stiffness, so they are rough.", "Left free, it lost some of the symmetry of r²SCAN's structure in the small supercell, but gained only 1 meV by that. The single k-point lacks that symmetry too and is the likely cause, so it was relaxed again with the symmetry held, and that is the structure used."]}, "run_times": ["r²SCAN relaxation in VASP, 5 runs (64 to 216 atoms): 458 to 2,029 s each on 32 vCPUs (AMD EPYC).", "r²SCAN relaxation in VASP (64 atoms): 236 s on 16 vCPUs (AMD EPYC).", "r²SCAN force constants in VASP, 2 runs (64 atoms): 677 to 2,965 s each on 16 vCPUs (AMD EPYC).", "the change in the force constants, and the supercell's stability, 7 runs: 1 to 3 s each on 4 vCPUs (AMD EPYC, Intel Xeon).", "r²SCAN force constants in VASP, 5 runs (216 atoms): 1,111 to 2,768 s each on 32 vCPUs (AMD EPYC, Intel Xeon).", "the T-matrix, and the Boltzmann equation in phono3py, 2 runs: 300 to 443 s each on 16 vCPUs (AMD EPYC, Intel Xeon).", "the scattering's phase shifts, for any resonances, 2 runs: 74 to 109 s each on 16 vCPUs (AMD EPYC, Intel Xeon).", "HSE06 relaxation in VASP, 2 runs (64 atoms): 421 to 633 s each on 16 vCPUs (AMD EPYC).", "HSE06 force constants in VASP, 2 runs (64 atoms): 1,267 to 1,741 s each on 16 vCPUs (AMD EPYC).", "PBEsol relaxation in VASP, 4 runs (64 atoms): 45 to 772 s each on 16 vCPUs (AMD EPYC, Intel Xeon).", "PBEsol force constants in VASP (64 atoms): 300 s on 16 vCPUs (AMD EPYC).", "PBEsol relaxation in VASP, 3 runs (64 atoms): 158 to 488 s each on 32 vCPUs (Intel Xeon)."]}